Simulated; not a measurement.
{"formula": "YAu2Ga", "space_group": "P6_3/mmc", "property": "plasma frequency and Fermi velocity", "method": {"name": "r²SCAN", "program": "The DFT code and BoltzTraP2 26.3.1", "known_error": "In our tests on 28 metals, its plasma frequencies missed the measured ones by 13% in the median and were mostly too high, most of all in the magnets Fe and FeSn, at 1.7 and 2.6 times the measured."}, "notes": ["BoltzTraP2 interpolated the bands from 264 irreducible k-points. The sums over the Fermi surface are at 300 K, without spin–orbit coupling. The plasma frequency is Drude's, unscreened. All electrons are taken to have one mean free path λ, which isn't calculated. Correlations that make electrons heavier are left out."], "values": {"plasma_frequency_eV": 5.0, "rms_fermi_velocity_1e5_m_per_s": 6.32, "resistivity_times_mean_free_path_1e-16_ohm_m2": 13.8, "lowest_plasma_frequency_eV": 4.05, "highest_plasma_frequency_eV": 5.42, "resistivity_times_mean_free_path_along_best_axis_1e-16_ohm_m2": 12.5, "resistivity_times_mean_free_path_along_worst_axis_1e-16_ohm_m2": 17.6}, "structure": {"cell": {"a": 4.533, "c": 9.064}, "sites": [["Y", "2c", "1/3", "2/3", 0.25], ["Au", "4f", "1/3", "2/3", 0.5875], ["Ga", "2a", 0, 0, 0]], "relaxed_in": "r²SCAN", "starting_structure": "a calculated one from the Alexandria database"}, "ground_state": {"method": "r²SCAN", "program": "dft", "energy_above_hull_meV_per_atom": 17, "magnetic_order": "none"}, "notes_on_the_results": {"notes": ["The plasma frequency is 5.42 eV in the ab plane and 4.05 along c, with a root mean square of 5.00. On their own k-mesh, these sums have 0.48 states per eV and atom at the Fermi level.", "The resistivity times λ is 12.5 × 10⁻¹⁶ Ω m² in the ab plane and 17.6 along c, with a harmonic mean of 13.8."]}, "run_times": {"this_property": ["r²SCAN single point with band energies, 2 runs (8 atoms, 405 k-points): 11 s (bands at 42 k-points) and 19 s (bands at 135 k-points) on 4 vCPUs (AMD EPYC).", "r²SCAN single point with band energies, 3 runs (8 atoms, 405 k-points): from 9 s (bands at 264 k-points) to 16 s (bands at 320 k-points) on 16 vCPUs (AMD EPYC), summing to 39 s.", "BoltzTraP2, band interpolation and Boltzmann transport, 3 runs (8 atoms, 6 bands): from 9 s (42 irreducible k-points) to 12 s (264 irreducible k-points) on 4 vCPUs (Intel Xeon), summing to 30 s.", "Together these used 14 vCPU-minutes."]}}